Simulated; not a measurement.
{"formula": "Ho", "space_group": "P6_3/mmc", "property": "relaxed structure and ground state", "method": {"name": "r²SCAN0", "program": "our DFT code", "in_general": "The crystal is relaxed with density functional theory in our DFT code, a plane-wave PAW code, using r²SCAN0, a hybrid of r²SCAN with a quarter of exact exchange, with spin. DFT starts from a learned potential's guess (PET-MAD or PET-OMat) where that lies near the starting structure, and from the starting structure too where the guess goes far. A few collinear magnetic orders are tried wherever a moment survives, and the relaxation keeps the starting symmetry unless such an order lowers it. All this is at 0 K, for perfectly ordered crystals, without zero-point energy, spin–orbit coupling, a Hubbard U or long-range dispersion forces. Here r²SCAN relaxes each crystal first and searches its magnetic orders. r²SCAN0 then relaxes it again on a coarser k-mesh, and its energy is corrected to the usual mesh by the change that r²SCAN shows between the two. In HSE06, where we tested it, that leaves an error of about 2 meV per atom in an insulator, and up to 20 in a metal. Where both functionals give a crystal no moments and a gap of over 0.15 eV, and r²SCAN shows that the coarser mesh displaces its structure, that is corrected in the same way.", "caveats": ["In a magnetic alloy or element, r²SCAN0 has several states of the d orbitals, and one of lower symmetry may lie below this one. In our tests in HSE06 one did in four of eight such metals, by 0.04 to 0.21 eV per atom. Opposed spins can themselves lower the symmetry and reach such a state, so the difference between the two orders may be off by as much.", "Holding 4f in the core can leave false steps in formation energy against La and Lu, which keep it in the valence. We haven't measured them in r²SCAN0. A frozen 4f shell overstates the lanthanides' contraction. In our r²SCAN tests against measured cells, insulators' volumes were typically 2% too large with Pr or Nd and 1 to 2% too small with Dy to Tm, against 0.5% too large with Y, La or Lu.", "Our PAW files hold the 4f electrons of Ho in the core, as those of a trivalent ion, so its 4f moments and levels are left out unless a method treats that shell by name."]}, "notes": ["Ho is calculated as trivalent, with its 4f electrons held in the core, so their moment and levels are left out. Its PAW file is pslibrary's, regenerated by Quantum ESPRESSO 7.5's atomic code with an added f projector that was set by agreement with VASP.", "Holding 4f in the core can leave false steps in formation energy against La and Lu, which keep it in the valence. We haven't measured them in r²SCAN0. A frozen 4f shell overstates the lanthanides' contraction. In our r²SCAN tests against measured cells, insulators' volumes were typically 2% too large with Pr or Nd and 1 to 2% too small with Dy to Tm, against 0.5% too large with Y, La or Lu.", "In a magnetic alloy or element, r²SCAN0 has several states of the d orbitals, and one of lower symmetry may lie below this one. In our tests in HSE06 one did in four of eight such metals, by 0.04 to 0.21 eV per atom. Opposed spins can themselves lower the symmetry and reach such a state, so the difference between the two orders may be off by as much.", "r²SCAN0 began from r²SCAN's result, and ran on a coarser k-mesh. Its energy is corrected to the usual mesh by the change that r²SCAN shows between the two, which in a metal leaves it uncertain by 5 to 20 meV per atom."], "values": {"volume_Å3_per_atom": 32.42, "density_g_per_cm3": 8.45, "formation_energy_eV_per_atom": 0.0, "band_gap_eV": 0.0, "magnetic_order_without_4f_moments": "ferromagnetic", "net_spin_moment_without_4f_moments_μB_per_formula_unit": 0.74, "largest_atomic_spin_moment_without_4f_moments_μB": 0.43}, "structure": {"cell": {"a": 3.591, "c": 5.806}, "sites": [["Ho", "2c", "1/3", "2/3", 0.25]], "relaxed_in": "r²SCAN0", "starting_structure": "a measured one from the Crystallography Open Database", "before_relaxation": {"space_group": "P6_3/mmc", "cell": {"a": 3.577, "c": 5.616}, "sites": [["Ho", "2c", "1/3", "2/3", 0.25]]}}, "measured": ["Measured at an unlisted temperature: a = 3.577 Å and c = 5.616 Å (Spedding et al., Acta Crystallographica, 1956; COD 9010994). The relaxed volume is 4.2% larger."], "notes_on_the_results": {"notes": ["Relaxed Ho: space group P6_3/mmc, 2 atoms in the primitive cell, 32.42 Å³ per atom, 8.45 g/cm³", "Neighbours: Ho has 12 Ho (6 at 3.57 and 6 at 3.59 Å) [anticuboctahedron].", "Formation energy: 0.000 eV per atom, from hcp Ho (space group P6_3/mmc, with weak ferromagnetic 5d moments in r²SCAN0).", "Magnetism: ferromagnetic, with a net moment of 0.74 μB per formula unit (μ₀M = 0.266 T). The moments within atomic spheres, whose radii are about 0.4 of each atom's shortest bond and so grow with it, are Ho 0.43 μB. Ho's 4f moment is left out, since its 4f electrons are held in the core. r²SCAN searched the magnetic orders from seven collinear starts, and its best with opposed spins was then relaxed in r²SCAN0 too. In r²SCAN0 that lies 6.6 meV per Ho above parallel spins, give or take 20 on these k-meshes, which is too little to rank them. In r²SCAN itself, the best order with opposed spins lies 3.7 meV per Ho above parallel spins.", "r²SCAN had relaxed the crystal to 31.69 Å³ per atom.", "Band gap (r²SCAN0): none, so it is a metal."]}, "run_times": {"this_calculation": ["Our DFT code, r²SCAN single point, 17 runs: from 4 s (2 atoms, 1,152 k-points, light settings) to 35 s (4 atoms, 576 k-points, spin-polarised, light settings) on 4 vCPUs, summing to 4.2 min.", "Our DFT code, r²SCAN single point, 2 runs (4 atoms, 1,800 k-points, spin-polarised): 11 s each on 16 vCPUs (AMD EPYC).", "Our DFT code, r²SCAN relaxation, 3 runs (2 atoms, 5 steps): from 6 s (1,764 k-points) to 17 s (1,764 k-points, spin-polarised) on 4 vCPUs, summing to 35 s.", "Our DFT code, r²SCAN relaxation, 5 runs (spin-polarised): from 9 s (4 atoms, 484 k-points, 5 steps) to 26 s (2 atoms, 4,332 k-points, 2 steps) on 16 vCPUs, summing to 80 s.", "Our DFT code, r²SCAN0 single point, 2 runs (spin-polarised): 4.7 min (2 atoms, 968 k-points) and 5.8 min (4 atoms, 484 k-points) on 16 vCPUs.", "Our DFT code, r²SCAN0 relaxation, 2 runs (spin-polarised): 6.7 min (2 atoms, 968 k-points, 4 steps) and 16 min (4 atoms, 484 k-points, 5 steps) on 16 vCPUs (AMD EPYC).", "Together these used 9.6 vCPU-hours."]}}